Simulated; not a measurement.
{"formula": "YbAgSi", "space_group": "P-62m", "property": "Bader charges", "method": {"name": "r²SCAN, with Bader's analysis of the density", "program": "our DFT code", "known_error": "In our tests on over 100 crystals, our DFT code's and VASP's mean charges of an element differed by 0.01 e in the median, and by about 0.3 e at most, in perchlorates, where our DFT code's match a calculation with all the electrons."}, "notes": ["Sites are numbered by element in the order of the structure's list, and are given only where an element's atoms differ by 0.05 e or more.", "A Bader charge is not an oxidation state: in a salt it's usually smaller, and in an alloy it also counts how the atoms share the space.", "Our own script averages the atoms' charges, and gives any maximum of the density on a bond between two like atoms of a non-metal or metalloid to those atoms.", "Electrons between the atoms, as in an electride, count as an atom's unless the density has a maximum there.", "The values leave out spin–orbit coupling.", "The remaining notes are on the crystal's structure and ground state.", "A real form can lie above another if it is made at high pressure or temperature. DFT can also misrank two forms, as r²SCAN puts rutile above anatase, and hcp Co above bcc.", "r²SCAN binds trivalent Yb too weakly, by about 0.6 eV for each Yb atom beyond its usual error, and divalent YbCl₂ by 0.4, in our tests against measurement. It also puts Yb's filled 4f levels too high, which narrows the gap of a compound of divalent Yb or closes it."], "caution": "The crystal's structure or ground state is in some doubt; see the notes after the results.", "values": {"mean_charges_e": {"Yb": 1.45, "Ag": -0.48, "Si": -0.96}, "charges_of_unlike_sites_e": {"Si1": -0.63, "Si2": -1.13}, "mean_basin_volumes_Å3": {"Yb": 15.9, "Ag": 20.8, "Si": 22.6}}, "structure": {"cell": {"a": 6.981, "c": 4.219}, "sites": [["Yb", "3f", 0.4232, 0, 0], ["Ag", "3g", 0.7538, 0, 0.5], ["Si", "1a", 0, 0, 0], ["Si", "2d", "1/3", "2/3", 0.5]], "relaxed_in": "r²SCAN", "starting_structure": "a measured one from the Crystallography Open Database"}, "ground_state": {"method": "r²SCAN", "program": "our DFT code", "energy_above_hull_meV_per_atom": 19, "magnetic_order": "ferromagnetic", "kind_of_order_is_decided_in_this_method": false}, "notes_on_the_results": {"notes": ["The remaining notes are on the crystal's structure and ground state.", "Another structure of this formula, one built by analogy with a form of YbAgSn, in space group P-6m2, lies 16 meV per atom below the crystal.", "The magnetic order is undecided, since the lowest states are too close to rank with confidence. DFT often gives a metal weak moments that the real one lacks, so this one's may not be real.", "Spin–orbit coupling takes the ground state's density of states at the Fermi level from 1.74 to 2.17 per eV per atom. So large a change may come from a sharp peak, and is then unreliable.", "Spin–orbit coupling takes the ground state's largest spin moment from 0.40 to 0.25 μB."]}, "run_times": {"this_property": ["Our DFT code, r²SCAN single point with Bader charges (9 atoms, 576 k-points, spin-polarised): 3.5 min on 4 vCPUs (AMD EPYC)."]}}